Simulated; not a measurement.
{"formula": "VHCl4", "space_group": "C2/c", "property": "magnetic ground state among collinear orders", "method": {"name": "r²SCAN+U+rVV10 (U = 1 eV on V)", "program": "dft", "known_error": "On oxides and halides with a U in our tests, it told rightly whether a magnet has a net moment or is an antiferromagnet in 158 of 184, missed measured ordered moments by 0.3 μB on average, and gave an order to 10 of 11 that really have none. Its competing phases and elements may have used any of our builds. Put on one zero, their energies agreed within 0.13 meV per atom in nine of ten, but about one magnetic run in fifty ended in another state."}, "notes": ["The moments are spins alone, and a site's is that within a sphere whose radius is about 0.4 of its atom's shortest bond.", "In our tests on five chlorides and bromides, the gap in r²SCAN with a U was up to 1.5 eV too narrow."], "caution": "Some of these results are doubtful; see the notes after them.", "values": {"magnetic_order": "ferromagnetic", "kind_of_order_is_decided_in_this_method": false, "net_moment_μB_per_formula_unit": 2.0, "magnetisation_T": 0.16, "site_moments_μB": {"V": 1.76}, "list_of_orders": [{"order": "parallel spins", "energy_meV_per_magnetic_atom": 0}, {"order": "spins opposed in none of the V–V pairs at 3.51 Å, all at 5.56 Å and half at 7.81 Å", "energy_meV_per_magnetic_atom": 0.0}, {"order": "spins opposed in none of the V–V pairs at 3.51 Å, none at 5.56 Å and all at 7.81 Å", "energy_meV_per_magnetic_atom": 0.1}, {"order": "spins opposed in half of the V–V pairs at 3.51 Å, all at 5.56 Å and all at 7.81 Å", "energy_meV_per_magnetic_atom": 8.2}, {"order": "spins opposed in all of the V–V pairs at 3.51 Å, all at 5.56 Å and half at 7.81 Å", "energy_meV_per_magnetic_atom": 17.2}]}, "structure": {"cell": {"a": 5.559, "b": 16.75, "c": 6.158, "beta": 92.88}, "sites": [["V", "4e", 0, 0.0506, 0.25], ["H", "4e", 0, 0.6478, 0.25], ["Cl", "8f", 0.2359, 0.0483, 0.5904], ["Cl", "8f", 0.2455, 0.3475, 0.8833]], "relaxed_in": "r²SCAN+U+rVV10 (U = 1 eV on V)", "starting_structure": "a calculated one from the Alexandria database"}, "ground_state": {"method": "r²SCAN+U+rVV10", "program": "dft", "energy_above_hull_meV_per_atom": 52}, "notes_on_the_results": {"notes": ["By their coarse meshes of k-points, the list's energies can be several meV off.", "The magnetic order is undecided, since the lowest states are too close to rank with confidence. One of them has opposed spins and no net moment, and the values are for another.", "This is the lowest state found from 12 collinear starts. The list's distances and energies, per V, are from rougher runs with fewer k-points, on the structure relaxed from parallel spins. With the full k-points, and relaxed only where that promised a gain, the best other state lies within 0.1 meV per V of it. The gap depends on the order: in r²SCAN+U+rVV10 and on the same k-points, another state, with opposed spins and no net moment, has a gap that is 0.13 eV wider. The list leaves out further states, from +8.2 up.", "The electrons with a U may settle in several states, and this is the lowest that a search found in this cell."]}}